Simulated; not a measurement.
{"formula": "BeCdSi2P4", "space_group": "I-4", "property": "point defect", "of": {"defect": "As on Si's site", "site": ["Si", "2d", 0, 0.5, 0.75]}, "method": {"name": "r²SCAN supercell at one k-point, searched from several starting structures in PBEsol, corrected for its size, and set against HSE06's band edges", "program": "VASP 6.6.1, with our DFT code for the band edges and the permittivity, and pydefect 0.10.1 for the correction"}, "notes": ["The remaining notes are on the crystal's structure and ground state.", "The gap in r²SCAN is typically 20 to 30% too narrow, by our tests."], "caution": "Some of these results are doubtful; see the notes after them.", "values": {"host_band_gap_eV": 2.06, "stable_charges": [1, 0, -1], "transition_levels": [{"charges": "+1/0", "above_valence_band_eV": 1.56, "below_conduction_band_eV": 0.5}, {"charges": "0/-1", "above_valence_band_eV": 1.86, "below_conduction_band_eV": 0.2}], "formation_energy_with_fermi_level_at_valence_band_top_eV": {"+1": -0.01, "0": 1.55, "-1": 3.41, "-2": 6.06}, "formation_energy_with_fermi_level_in_mid_gap_eV": 1.02, "growth_for_these_energies": {"favours_the_defect": "most", "chemical_potentials_from_elements_at_0_K_eV": {"As": 0.0, "Si": -0.55}, "in_equilibrium_with": ["the phases into which the crystal would decompose, in its place", "elemental As", "solid CdSiP₂ from the Materials Project", "solid CdP₂ from the Materials Project"]}, "unpaired_electrons": {"+1": 0, "0": 1, "-1": 0}, "capture_of_a_carrier": {"charge_before": 0, "captures": "hole", "zero_phonon_line_eV": 1.56, "relaxation_energy_eV": 0.22, "mean_phonon_energy_meV": 38, "huang_rhys_factor": 5.8, "classical_barrier_to_nonradiative_capture_eV": 2.04, "emission_peak_if_radiative_eV": 1.34, "emission_width_at_300_K_eV": 0.27}}, "structure": {"cell": {"a": 5.376, "c": 10.466}, "sites": [["Be", "2a", 0, 0, 0], ["Cd", "2c", 0, 0.5, 0.25], ["Si", "2b", 0, 0, 0.5], ["Si", "2d", 0, 0.5, 0.75], ["P", "8g", 0.2257, 0.2668, 0.8856]], "relaxed_in": "r²SCAN", "starting_structure": "a calculated one from the Open Quantum Materials Database"}, "ground_state": {"method": "r²SCAN", "program": "our DFT code", "energy_above_hull_meV_per_atom": 48, "magnetic_order": "none"}, "notes_on_the_results": {"notes": ["Charges from +1 to −3 were calculated, in a supercell of 48 atoms whose images lie 10.0 Å apart. There, at one mean-value k-point, away from Γ, VASP relaxed 21 defect structures with PBEsol, and then, with r²SCAN, the best at each charge that the defect held. A relaxation stops, often at its first step in the second functional, once it is predicted to gain under 4 meV more in the first or 8 meV in the second, and that gain is counted. One that runs out of steps may have up to 50 meV left. The size correction (after Kumagai and Oba) uses a static permittivity of 11.1 to 11.3 by axis. Of two sites it is on the one that is lowest at a charge of +1, by 0.16 eV in PBEsol. Its other charges were started only there, and on another site its levels may differ.", "Aligned by the mean electrostatic potential, HSE06's valence-band top lies 0.32 eV below r²SCAN's, and its conduction-band bottom 0.10 eV above r²SCAN's, whose gap is 1.64 eV with the supercell's settings. Unless it is said below, a deep level stays put while those edges move, so its depth changes by that edge's shift.", "At a charge of +1, it has 4 P at 2.33 Å, where Si had 4 P at 2.25 Å. At a charge of 0, with one unpaired electron and 70% of the atoms' spin on three P and one As, it has 4 P at 2.36 to 2.41 Å, where Si had 4 P at 2.25 Å. At a charge of −1, it has 4 P at 2.38 to 2.49 Å, where Si had 4 P at 2.25 Å.", "These energies put the crystal 48 meV per atom above its competing phases of other formulas, so it is taken as level with them, which narrows the chemical potentials' range or fixes them.", "At a charge of 0 the defect can capture a hole from the valence-band top, which frees 1.56 eV. The atoms then move, by 2.0 amu^½ Å in mass-weighted distance, and give 0.22 eV to phonons, so the emission peaks at 1.34 eV. Of that relaxation, 0.03 eV is the correction for the cell's size, mostly for the ions' polarisation beyond it. The motion and its forces are only those within the cell. By the forces that set off that motion, the phonons' mean energy is 38 meV, and so the Huang–Rhys factor is 5.8. That makes the band 0.22 eV wide at half its height in the cold, and 0.27 eV at 300 K. The two states' parabolas cross 2.0 eV up, which is the classical barrier to capture without light. Any error in HSE06's gap passes into these energies. Stiff modes rule the phonons' mean energy, so the Huang–Rhys factor is a lower bound. In our tests in GaN, this method's emission peaks were 0.15 to 0.9 eV too low.", "These further numbers aren't settled. At a charge of 0 the search for a trapped electron found one that is bound by 0.60 eV, but only 22% of it lies on its leading atom. The distortion that traps the electron costs 0.27 eV, so that its light would peak at 1.18 eV.", "With the Fermi level at the valence-band top, the formation energy is 8.96 eV at a charge of −3. By these runs that charge is never stable, and in a larger cell the defect may not keep it.", "With the Fermi level less than 0.01 eV above the valence-band top its energy is below zero, so it would form until it had pushed the Fermi level back.", "At a charge of −2, where it isn't stable, the last carriers may be the band's own, which only so small a cell holds near the defect. Only the nearest neighbours are listed, so longer bonds may be left out."], "on_the_method": {"known_error": "Twenty donors' levels were 0.15 eV from measured ones on average, but the seven deeper than 0.1 eV were 0.4 off and the worst 1.4; formation energies were 0.5 eV off for Schottky and Frenkel pairs, nearly all in halides, and a like calculation of neutral oxygen vacancies was 0.8 eV off."}}, "run_times": {"this_property": ["Our DFT code, r²SCAN single point (8 atoms, 75 k-points): 6 s on 4 vCPUs (Intel Xeon Platinum 8488C).", "Our DFT code, HSE06 single point with band energies (8 atoms, 75 k-points, bands at 3 k-points): 46 s on 16 vCPUs (AMD EPYC).", "Our DFT code, r²SCAN single point with band energies (8 atoms, 128 k-points, bands at 4 k-points): 6 s on 4 vCPUs (AMD EPYC).", "Our DFT code, r²SCAN DFPT Γ-point phonons, permittivity and Born charges with their ground state (8 atoms, 5×5×5 k-mesh, further k-points of its own for the field's response): 25 s on 16 vCPUs (AMD EPYC).", "pydefect, finite-size charge corrections, 29 runs: 2 to 3 s each on 4 vCPUs (AMD EPYC), summing to 69 s.", "Its runs, timed or not, include those on the perfect crystal, and any on an element, but not those behind its hull of competing phases."]}}